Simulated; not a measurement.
{"formula": "Y3In3ZrSe8", "space_group": "R-3m", "property": "spin–orbit splittings at the band edges", "method": {"name": "r²SCAN with spin–orbit coupling", "program": "dft", "known_error": "In our tests on 11 semiconductors with no atom heavier than tellurium, r²SCAN's split-off energies were typically 5% under the measured ones (in Carrier and Wei, arXiv:cond-mat/0403409), while its gaps are usually too narrow, and its spin splittings have had only one test against measurement (Sakano et al., arXiv:1205.3005)."}, "notes": ["The bands, and so the gap, were made self-consistent with spin–orbit coupling, with no atom moved.", "The crystal has an inversion, which with time reversal keeps every level twofold, so no band's spins are split.", "Coordinates of k are in the reciprocal axes of the conventional cell."], "caution": "The crystal's structure or ground state is in some doubt; see the notes after the results.", "structure": {"cell": {"a": 8.073, "c": 22.926}, "sites": [["Y", "9d", 0.5, 0, 0.5], ["In", "9e", 0.5, 0, 0], ["Zr", "3b", 0, 0, 0.5], ["Se", "6c", 0, 0, 0.2372], ["Se", "18h", 0.1591, 0.8409, 0.5689]], "relaxed_in": "r²SCAN+rVV10", "starting_structure": "a calculated one from the Alexandria database"}, "values": {"r²SCAN_gap_without_the_coupling_eV": 0.22, "r²SCAN_gap_with_the_coupling_eV": 0.21, "valence_top_at": "zone-boundary point k = (0, 0, 1.5)", "conduction_bottom_at": "zone-boundary point k = (0, 0, 1.5)", "valence_spin_splitting_meV": 0, "valence_spin_splitting_coefficient_α_eV_Å": 0, "conduction_spin_splitting_meV": 0, "conduction_spin_splitting_coefficient_α_eV_Å": 0}, "ground_state": {"method": "r²SCAN+rVV10", "program": "dft", "energy_above_hull_meV_per_atom": 34, "magnetic_order": "none"}, "notes_on_the_results": {"notes": ["Without the coupling, the conduction edge at the zone-boundary point k = (0, 0, 1.5) has three levels within 258 meV. With it, the second pair of levels there lies 246 meV higher than the first, and the third 272 meV higher. The closest fit to one threefold level has a split-off energy of 36 meV. That doesn't count as a value, since unrelated levels can fit so small an energy by chance.", "Without the coupling, the valence edge isn't a threefold level that lies clear of the other bands, so it gets no split-off energy.", "The remaining notes are on the crystal's structure and ground state.", "In r²SCAN+rVV10, a gap as narrow as this crystal's is often half the real one, or less."]}, "run_times": {"this_property": ["r²SCAN single point, 2 runs (15 atoms): 10 s (25 k-points) and 17 s (108 k-points) on 4 vCPUs (AMD EPYC).", "r²SCAN single point with band energies (15 atoms, 4×4×4 k-mesh, bands at 52 k-points): 19 s on 16 vCPUs (AMD EPYC).", "r²SCAN single point with band energies (15 atoms, 4×4×4 k-mesh, bands at 22 k-points): 27 s on 4 vCPUs (AMD EPYC).", "r²SCAN+SOC single point with band energies (15 atoms, 50 k-points, with a search for the band edges over many further k-points): 37 s on 16 vCPUs (AMD EPYC).", "Together these used 19 vCPU-minutes."]}}